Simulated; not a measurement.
{"formula": "BaZnTiSe4", "space_group": "P4/nbm", "property": "effective masses", "method": {"name": "r²SCAN+rVV10 without spin–orbit coupling or phonons, as the bare bands' conductivity masses, averaged over each edge's carriers at 300 K", "program": "The DFT code and BoltzTraP2 26.3.1", "known_error": "In our tests against HSE06 with spin–orbit coupling, r²SCAN's mean masses were 8% off for the electrons of 12 semiconductors and 13% off for the holes of nine, which were mostly too light."}, "notes": ["A carrier's mass is the harmonic mean over directions.", "The distance to the next band is the least at one k-point, among the states within 0.1 eV of the edge.", "Spin–orbit coupling splits a degenerate valence top, and can make the holes' density-of-states mass lighter.", "The remaining notes are on the crystal's structure and ground state.", "The gap in r²SCAN+rVV10 is typically 20 to 30% too narrow, by our tests."], "values": {"electron_mass_mₑ": 1.3, "electron_masses_by_direction_mₑ": {"in the ab plane": 2.1, "along c": 0.79}, "electron_density_of_states_mass_mₑ": 1.4, "effective_density_of_conduction_states_at_300_K_per_cm3": 4e+19, "conduction_bottom_at": "Γ", "distance_to_the_next_conduction_band_eV": 0.06, "hole_mass_mₑ": 0.87, "hole_masses_by_direction_mₑ": {"in the ab plane": 1.1, "along c": 0.61}, "hole_density_of_states_mass_mₑ": 1.5, "effective_density_of_valence_states_at_300_K_per_cm3": 4.6e+19, "valence_top_at": "A", "distance_to_the_next_valence_band_eV": 0.0}, "structure": {"origin_choice": 2, "cell": {"a": 8.209, "c": 6.042}, "sites": [["Ba", "2a", 0.25, 0.25, 0], ["Zn", "2d", 0.75, 0.25, 0.5], ["Ti", "2c", 0.75, 0.25, 0], ["Se", "8m", 0.0866, 0.9134, 0.2422]], "relaxed_in": "r²SCAN+rVV10", "starting_structure": "a calculated one, made by putting other elements into a structure from the Materials Project or the Crystallography Open Database and relaxing it with the learned potential PET-OMat"}, "ground_state": {"method": "r²SCAN+rVV10", "program": "dft", "energy_above_hull_meV_per_atom": 47, "magnetic_order": "none"}, "notes_on_the_results": {"notes": ["Two bands meet at the valence top."]}, "run_times": {"this_property": ["r²SCAN+rVV10 single point with band energies, 5 runs (14 atoms, 24 k-points): from 13 s (bands at 24 k-points) to 30 s (bands at 320 k-points) on 16 vCPUs, summing to 1.7 min.", "r²SCAN+rVV10 single point with band energies (14 atoms, 24 k-points, bands at 18 k-points): 21 s on 4 vCPUs (AMD EPYC).", "BoltzTraP2, band interpolation and Boltzmann transport (14 atoms, 8 bands, 419 irreducible k-points): 12 s on 4 vCPUs (Intel Xeon).", "Together these used 29 vCPU-minutes."]}}